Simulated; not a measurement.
{"series": "Light atoms in amorphous Ta₅₀N₃₂O₁₈", "what_changes": "the guest", "about": "These values are gathered from the members' own records, and the series may have further members that aren't given here. A pair of members is compared in the methods that have both. The methods disagree on it if two put it in opposite orders, each by more than any stated margin, and it's otherwise too close to tell if one is within that margin. Signs are counted likewise. A percentage is null where the mean size is within the margin. Agreement between methods doesn't show that they're right.", "quantities": [{"quantity": "the solution energy at a cell's lowest site, from the element's gas (or diamond, or α-boron), in eV", "methods_and_checks": ["Plane-wave PAW DFT in VASP 6.6.1, as means over periodic cells of 100 to 120 atoms that learned potentials quenched. The learned potential PET-MAD-S 1.6 mapped the guest's sites and hops. r²SCAN chose among them, and relaxed the lowest site and the highest saddle. PBEsol and RPBE are single points on those structures, scaled to their own volumes of the host, and may themselves prefer others. No value includes vibrations, and the search can miss a lower site or chain. Between the cells of one glass, the activation energy of diffusion has a standard deviation of about 15%. The solution energy's is 0.06 eV for H in alloys and 0.2 eV in nitrides and carbides (of a typical 0.4 eV), 0.2 to 0.3 eV for N, O and F (about 10%), 0.3 to 0.4 eV for B, C and Cl (35 to 50%), and 0.2, 0.45 and 0.7 eV for He, S and Ar (about 20%). Br's is 0.7 eV, as large as its typical value. A smaller difference between two hosts may be chance. This sort of case hasn't been checked against measurements. For H in metallic glasses, the same calculation mostly gave barriers that were too high, by 30 to 80%, and too low a D."], "members": [{"member": "H", "r²SCAN": -0.64, "PBEsol": -0.65, "RPBE": -0.36}, {"member": "C", "note": "The mean activation energies are over only 2 of the 3 cells. Its record lists doubts.", "r²SCAN": -1.1, "PBEsol": -0.97, "RPBE": -0.95}, {"member": "N", "note": "The chain is one on which the added N atom itself travels. Trading places with the host's own N wasn't searched, and may be easier. Its record lists doubts.", "r²SCAN": -2.39, "PBEsol": -2.35, "RPBE": -1.77}, {"member": "O", "note": "The chain is one on which the added O atom itself travels. Trading places with the host's own O wasn't searched, and may be easier. Its record lists doubts.", "r²SCAN": -4.32, "PBEsol": -4.26, "RPBE": -3.63}, {"member": "F", "note": "Its record lists doubts.", "r²SCAN": -4.51, "PBEsol": -4.22, "RPBE": -3.7}, {"member": "Cl", "note": "The mean activation energies are over only 2 of the 3 cells. Its record lists doubts.", "r²SCAN": -1.83, "PBEsol": -1.82, "RPBE": -0.96}], "agreement": {"margin": 0.05, "all methods": {"on_each_member's_sign": {"agree": 6, "disagree": 0}, "on_each_pair's_order": {"agree": 13, "disagree": 0, "too_close_to_tell": 2}}, "PBEsol against r²SCAN": {"on_each_member's_sign": {"agree": 6, "disagree": 0}, "on_each_pair's_order": {"agree": 14, "disagree": 0, "too_close_to_tell": 1}, "mean_difference": 0.0867, "mean_absolute_difference_as_percent_of_the_mean_size": 3.7, "mean_absolute_difference_in_changes_between_members_as_percent_of_their_mean_size": 6.4}, "RPBE against r²SCAN": {"on_each_member's_sign": {"agree": 6, "disagree": 0}, "on_each_pair's_order": {"agree": 14, "disagree": 0, "too_close_to_tell": 1}, "mean_difference": 0.57, "mean_absolute_difference_as_percent_of_the_mean_size": 23.1, "mean_absolute_difference_in_changes_between_members_as_percent_of_their_mean_size": 17.8}}}, {"quantity": "the activation energy of permeation: the highest saddle on the lowest endless chain, from the element's gas (or diamond, or α-boron), in eV", "methods_and_checks": ["Plane-wave PAW DFT in VASP 6.6.1, as means over periodic cells of 100 to 120 atoms that learned potentials quenched. The learned potential PET-MAD-S 1.6 mapped the guest's sites and hops. r²SCAN chose among them, and relaxed the lowest site and the highest saddle. PBEsol and RPBE are single points on those structures, scaled to their own volumes of the host, and may themselves prefer others. No value includes vibrations, and the search can miss a lower site or chain. Between the cells of one glass, the activation energy of diffusion has a standard deviation of about 15%. The solution energy's is 0.06 eV for H in alloys and 0.2 eV in nitrides and carbides (of a typical 0.4 eV), 0.2 to 0.3 eV for N, O and F (about 10%), 0.3 to 0.4 eV for B, C and Cl (35 to 50%), and 0.2, 0.45 and 0.7 eV for He, S and Ar (about 20%). Br's is 0.7 eV, as large as its typical value. A smaller difference between two hosts may be chance. This sort of case hasn't been checked against measurements. For H in metallic glasses, the same calculation mostly gave barriers that were too high, by 30 to 80%, and too low a D."], "members": [{"member": "H", "r²SCAN": 0.61, "PBEsol": 0.45, "RPBE": 0.75}, {"member": "C", "note": "The mean activation energies are over only 2 of the 3 cells. Its record lists doubts.", "r²SCAN": 2.34, "PBEsol": 2.47, "RPBE": 2.28}, {"member": "N", "note": "The chain is one on which the added N atom itself travels. Trading places with the host's own N wasn't searched, and may be easier. Its record lists doubts.", "r²SCAN": 0.29, "PBEsol": 0.12, "RPBE": 0.69}, {"member": "O", "note": "The chain is one on which the added O atom itself travels. Trading places with the host's own O wasn't searched, and may be easier. Its record lists doubts.", "r²SCAN": -1.86, "PBEsol": -1.66, "RPBE": -1.36}, {"member": "F", "note": "Its record lists doubts.", "PBEsol": -1.11, "RPBE": -0.85}, {"member": "Cl", "note": "The mean activation energies are over only 2 of the 3 cells. Its record lists doubts.", "r²SCAN": 3.19, "PBEsol": 2.92, "RPBE": 3.24}]}, {"quantity": "the activation energy of diffusion: the highest saddle on the lowest endless chain, over the lowest site, in eV", "methods_and_checks": ["Plane-wave PAW DFT in VASP 6.6.1, as means over periodic cells of 100 to 120 atoms that learned potentials quenched. The learned potential PET-MAD-S 1.6 mapped the guest's sites and hops. r²SCAN chose among them, and relaxed the lowest site and the highest saddle. PBEsol and RPBE are single points on those structures, scaled to their own volumes of the host, and may themselves prefer others. No value includes vibrations, and the search can miss a lower site or chain. Between the cells of one glass, the activation energy of diffusion has a standard deviation of about 15%. The solution energy's is 0.06 eV for H in alloys and 0.2 eV in nitrides and carbides (of a typical 0.4 eV), 0.2 to 0.3 eV for N, O and F (about 10%), 0.3 to 0.4 eV for B, C and Cl (35 to 50%), and 0.2, 0.45 and 0.7 eV for He, S and Ar (about 20%). Br's is 0.7 eV, as large as its typical value. A smaller difference between two hosts may be chance. This sort of case hasn't been checked against measurements. For H in metallic glasses, the same calculation mostly gave barriers that were too high, by 30 to 80%, and too low a D."], "members": [{"member": "H", "r²SCAN": 1.25, "PBEsol": 1.1, "RPBE": 1.1}, {"member": "C", "note": "The mean activation energies are over only 2 of the 3 cells. Its record lists doubts.", "r²SCAN": 3.61, "PBEsol": 3.66, "RPBE": 3.4}, {"member": "N", "note": "The chain is one on which the added N atom itself travels. Trading places with the host's own N wasn't searched, and may be easier. Its record lists doubts.", "r²SCAN": 2.69, "PBEsol": 2.47, "RPBE": 2.46}, {"member": "O", "note": "The chain is one on which the added O atom itself travels. Trading places with the host's own O wasn't searched, and may be easier. Its record lists doubts.", "r²SCAN": 2.47, "PBEsol": 2.6, "RPBE": 2.27}, {"member": "F", "note": "Its record lists doubts.", "r²SCAN": 3.14, "PBEsol": 3.11, "RPBE": 2.85}, {"member": "Cl", "note": "The mean activation energies are over only 2 of the 3 cells. Its record lists doubts.", "r²SCAN": 5.1, "PBEsol": 4.72, "RPBE": 4.32}], "agreement": {"margin": 0.05, "all methods": {"on_each_member's_sign": {"agree": 6, "disagree": 0}, "on_each_pair's_order": {"agree": 14, "disagree": 1}}, "PBEsol against r²SCAN": {"on_each_member's_sign": {"agree": 6, "disagree": 0}, "on_each_pair's_order": {"agree": 14, "disagree": 1}, "mean_difference": -0.1, "mean_absolute_difference_as_percent_of_the_mean_size": 5.3, "mean_absolute_difference_in_changes_between_members_as_percent_of_their_mean_size": 15.1}, "RPBE against r²SCAN": {"on_each_member's_sign": {"agree": 6, "disagree": 0}, "on_each_pair's_order": {"agree": 15, "disagree": 0}, "mean_difference": -0.31, "mean_absolute_difference_as_percent_of_the_mean_size": 10.2, "mean_absolute_difference_in_changes_between_members_as_percent_of_their_mean_size": 14.9}}}]}